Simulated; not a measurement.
{"formula": "Co2Ga", "space_group": "I4/mmm", "property": "orbital make-up of the electronic states", "method": {"name": "r²SCAN, with Löwdin's projections of the states", "program": "our DFT code", "known_error": "In our tests on 61 crystals, our DFT code and VASP agreed within 0.05 eV on a centre and 1 point on a share nine times in ten, but another choice of orbitals often changes a share by 10 to 60% of itself, and typically moves a centre by 0.1 eV, or by 0.3 for an early metal's d and 0.7 for a metal's p."}, "notes": ["Our DFT code projects the states on free atoms' orbitals, made orthogonal by Löwdin's method, and our own script averages over energy, so counts and shares are approximate.", "A shell's centre is the mean energy of the middle 80% of its filled states, over all its element's atoms, and its marks are the means around their 10% and 90% points. Its count includes its share of the bonds, so a formally empty shell has one too.", "Energies are from the Fermi level, and states are counted down to −12 eV, or −17 for Ga 4s and Ga 4p. A shell may have gaps between its marks, so its centre is a mean and needn't be a level. Weight in a distant band can pull a mark far out, and the centre too.", "Densities of states are of both spins, and are converged to about 5%, except beside narrow peaks and in dips. Those at the Fermi level are averaged over about 0.1 eV, so beside a steep edge they take in its tail.", "The rest of the states lies in shells that aren't named, such as most elements' outer s, or in no orbital, as between the atoms. Most metals' empty p shells aren't projected on, so their neighbours' counts and shares take in part of that weight.", "The remaining notes are on the crystal's structure and ground state.", "r²SCAN puts the magnetic metals Cr, Fe and Co too low in energy beside many of their compounds, so one that has been made can seem unstable, most of all where that element is among its competing phases.", "r²SCAN can give a metal moments that are too large, or that the real one lacks, and can choose the wrong order."], "values": {"filled_shells": {"Co 3d": {"electrons_per_atom": 7.8, "centre_eV": -2.76, "lower_mark_eV": -4.7, "upper_mark_eV": -0.9}, "Ga 4s": {"electrons_per_atom": 1.2, "centre_eV": -7.85, "lower_mark_eV": -10.7, "upper_mark_eV": -3.5}, "Ga 4p": {"electrons_per_atom": 2.6, "centre_eV": -4.53, "lower_mark_eV": -8.6, "upper_mark_eV": -1.4}}, "states_at_the_fermi_level_per_eV_per_atom": 0.69, "mean_states_per_eV_per_atom_in_ranges_from_the_fermi_level": {"−1.5 to 0 eV": 0.68, "−0.3 to 0 eV": 0.84, "0 to 0.3 eV": 0.8, "0 to 1.5 eV": 0.8}, "shares_at_the_fermi_level_percent": {"Co 3d": 82, "Ga 4p": 9, "Ga 4s": 2, "the rest": 7}, "states_at_the_fermi_level_per_eV_per_atom_of_its_element": {"Co 3d": 0.85, "Ga 4s": 0.04, "Ga 4p": 0.19}}, "structure": {"cell": {"a": 2.902, "c": 8.36}, "sites": [["Co", "4e", 0, 0, 0.3259], ["Ga", "2a", 0, 0, 0]], "relaxed_in": "r²SCAN", "starting_structure": "a calculated one from the Alexandria database"}, "ground_state": {"method": "r²SCAN", "program": "our DFT code", "energy_above_hull_meV_per_atom": 59, "magnetic_order": "ferromagnetic"}, "notes_on_the_results": {"notes": ["Within 1.5 eV of the Fermi level the density of states, per eV and atom and averaged over about 0.1 eV, is highest (1.06) at +1.00 eV. It stays above half of that from −1.18 to +1.43 eV. Within 1.5 eV of the Fermi level it is lowest (0.45) at the upper end of that range."]}, "run_times": {"this_property": ["Our DFT code, r²SCAN single point with density of states (3 atoms, 13×13×13 k-mesh, 24×24×24 k-mesh for the density of states, spin-polarised): 18 s on 16 vCPUs (AMD EPYC)."]}}